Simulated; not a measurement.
{"formula": "K7O2I2Cl", "space_group": "I4/mmm", "property": "spin–orbit splittings at the band edges", "method": {"name": "r²SCAN with spin–orbit coupling", "program": "dft", "known_error": "In our tests on 11 semiconductors with no atom heavier than tellurium, r²SCAN's split-off energies were typically 5% under the measured ones (in Carrier and Wei, arXiv:cond-mat/0403409), while its gaps are usually too narrow, and its spin splittings have had only one test against measurement (Sakano et al., arXiv:1205.3005)."}, "notes": ["The bands, and so the gap, were made self-consistent with spin–orbit coupling, with no atom moved.", "The crystal has an inversion, which with time reversal keeps every level twofold, so no band's spins are split.", "The remaining notes are on the crystal's structure and ground state.", "The gap in r²SCAN+rVV10 is typically 20 to 30% too narrow, by our tests."], "values": {"r²SCAN_gap_without_the_coupling_eV": 1.68, "r²SCAN_gap_with_the_coupling_eV": 1.67, "valence_top_at": "Γ", "conduction_bottom_at": "Γ", "valence_spin_splitting_meV": 0, "valence_spin_splitting_coefficient_α_eV_Å": 0, "conduction_spin_splitting_meV": 0, "conduction_spin_splitting_coefficient_α_eV_Å": 0}, "structure": {"cell": {"a": 5.165, "c": 27.391}, "sites": [["K", "2a", 0, 0, 0], ["K", "4e", 0, 0, 0.1865], ["K", "8g", 0, 0.5, 0.0897], ["O", "4e", 0, 0, 0.0936], ["I", "4e", 0, 0, 0.3163], ["Cl", "2b", 0, 0, 0.5]], "relaxed_in": "r²SCAN+rVV10", "starting_structure": "a calculated one from the Alexandria database"}, "ground_state": {"method": "r²SCAN+rVV10", "program": "dft", "energy_above_hull_meV_per_atom": 22, "magnetic_order": "none"}, "notes_on_the_results": {"notes": ["Without the coupling, neither edge is a threefold level that lies clear of the other bands, so no split-off energy is given."]}, "run_times": {"this_property": ["r²SCAN single point, 2 runs (12 atoms): 6 s (25 k-points) and 14 s (100 k-points) on 4 vCPUs (Intel Xeon).", "r²SCAN single point with band energies, 6 runs (12 atoms, 25 k-points): from 9 s (bands at 6 k-points) to 24 s (bands at 29 k-points) on 4 vCPUs (Intel Xeon), summing to 81 s.", "r²SCAN+SOC single point with band energies (12 atoms, 25 k-points, with a search for the band edges over many further k-points): 22 s on 16 vCPUs (Intel Xeon).", "Together these used 13 vCPU-minutes."]}}